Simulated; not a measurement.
{"formula": "BiCuP2Se6", "space_group": "R-3", "property": "relaxed structure and formation energy", "method": {"name": "r²SCAN+rVV10", "program": "dft", "known_error": "On layered crystals in our tests, it missed measured formation enthalpies by 0.08 eV per atom and volumes by 1.9% on average. Its competing phases and elements may have used one too. Put on one zero, their energies agreed within 0.13 meV per atom in nine of ten, but about one magnetic run in fifty ended in another state."}, "notes": ["A learned potential took the relaxation's first steps, and DFT finished it. No distortion of lower symmetry was looked for, except any that an order of spins or orbitals brings, so the crystal may be unstable against one.", "The values with spin–orbit coupling rest on a further run, with no atom moved. All the others leave it out. In our tests on four compounds of Pb, formation energies lay 0.12 eV per atom below measured enthalpies on average without the coupling, and 0.03 below with it.", "The hull is built from a list of measured and predicted phases of these elements, in the same method. Most of those were relaxed by a learned potential and then loosely by DFT, which in a few left the potential's cell as it was.", "In our tests the cohesive energies of 22 transition metals missed by 0.4 eV per atom on average, and a compound carries its elements' errors in proportion.", "Without spin–orbit coupling, which lowers free atoms of Tl, Pb, Bi and Po, the cohesive energy is too high.", "A label such as P1 counts that element's sites, in the structure's order.", "r²SCAN+rVV10 puts Cu's and Ag's filled d levels too high, so such a compound's gap is typically 0.6 to 1.1 eV too narrow, and can close.", "With spin–orbit coupling a gap in r²SCAN+rVV10 is usually too narrow, so it needn't be nearer the real one than the gap without."], "caution": "Some of these results are doubtful; see the notes after them.", "values": {"formation_energy_eV_per_atom": -0.222, "energy_above_hull_meV_per_atom": 5, "cohesive_energy_eV_per_atom": 3.22, "band_gap_eV": 1.45, "gap_is_direct": false, "least_direct_gap_eV": 1.6, "density_g_per_cm3": 5.33, "volume_Å3_per_atom": 25.21, "magnetic_order": "none", "formation_energy_with_spin_orbit_eV_per_atom": -0.196, "band_gap_with_spin_orbit_eV": 1.21, "least_direct_gap_with_spin_orbit_eV": 1.35, "dimensions_of_bonding": 2, "is_polar": false, "nearest_neighbours_Å": {"P–Se": 2.18, "Cu–Se": 2.35, "Bi–Se": 2.9}, "neighbours": {"Bi": "6 Se (3 at 2.90 and 3 at 3.01 Å) [BiSe₆ octahedron, angles 77 to 97°]", "Cu": "3 Se at 2.35 Å [CuSe₃, with angles of 116°]", "P1": "3 Se at 2.18 Å and 1 P at 2.27 Å", "P2": "3 Se at 2.22 Å and 1 P at 2.27 Å", "Se1": "1 P at 2.22 Å, 1 Cu at 2.35 Å (P–Se–Cu 112°) and 1 Bi at 3.01 Å", "Se2": "1 P at 2.18 Å and 1 Bi at 2.90 Å (P–Se–Bi 99°)"}, "lowest_mixture_of_other_formulas": [{"formula": "Bi4(P2Se6)3", "space_group": "P2_1/c", "share_of_atoms": 0.7, "formation_energy_eV_per_atom": -0.247, "structure_is_from": "the Materials Project"}, {"formula": "Cu3PSe4", "space_group": "Pmn2_1", "share_of_atoms": 0.267, "formation_energy_eV_per_atom": -0.195, "structure_is_from": "the Materials Project"}, {"formula": "PSe", "space_group": "P2_1/c", "share_of_atoms": 0.033, "formation_energy_eV_per_atom": -0.082, "structure_is_from": "the Materials Project"}], "energy_above_that_mixture_meV_per_atom": 5}, "measured": ["Measured on CuBi(PSe3)2 (P-31c): band gap 1.2 eV (powder, 295 K, diffuse reflectance).", "Measured on CuBiP2Se6 (P-31c): volume 24.57 Å³/atom (293 K, diffraction)."], "structure": {"cell": {"a": 6.569, "c": 40.469}, "sites": [["Bi", "6c", 0, 0, 0.0909], ["Cu", "6c", 0, 0, 0.3837], ["P", "6c", 0, 0, 0.2205], ["P", "6c", 0, 0, 0.2765], ["Se", "18f", 0.0059, 0.3544, 0.3723], ["Se", "18f", 0.0093, 0.6245, 0.1272]], "relaxed_in": "r²SCAN+rVV10", "before_relaxation": {"source": "a calculated one from the Open Quantum Materials Database", "space_group": "R-3", "cell": {"a": 6.634, "c": 42.372}, "sites": [["Bi", "6c", 0, 0, 0.0908], ["Cu", "6c", 0, 0, 0.3844], ["P", "6c", 0, 0, 0.2211], ["P", "6c", 0, 0, 0.2752], ["Se", "18f", 0.005, 0.3552, 0.374], ["Se", "18f", 0.0097, 0.6245, 0.1259]]}}, "notes_on_the_results": {"notes": ["Through its 6 Se, Bi shares corners with 3 Cu and 6 P. Through its 3 Se, Cu shares corners with 3 Bi and 3 P. Through its 3 Se, P1 shares corners with 3 Bi. Through its 3 Se, P2 shares corners with 3 Bi and 3 Cu.", "The strongest bonds, judged by their lengths, form layers, and the shortest contact between those is Se–Se at 3.77 Å.", "The formation energy is relative to rhombohedral Bi, fcc Cu, black P (measured enthalpies usually start from red P or else from white P, which lies higher) and trigonal Se.", "No moments survive from a start with parallel spins.", "The band gap is indirect, from a point near k = (0.21, 0.06, 0.47) to Γ. At their nearest, the two edges' k-points lie 0.28 Å⁻¹ apart. The least direct gap lies at Γ. Here k is in the reciprocal axes of the conventional cell.", "Its band edges weren't searched for again with spin–orbit coupling, so its gap with that may be too wide."]}, "run_times": {"relaxation_and_ground_state": ["r²SCAN+rVV10 single point (20 atoms, 25 k-points, spin-polarised): 10 s on 16 vCPUs (AMD EPYC).", "r²SCAN+rVV10 single point (20 atoms, 16 k-points): 7 s on 4 vCPUs (AMD EPYC).", "r²SCAN+rVV10 relaxation, 2 runs (20 atoms): 13 s (98 k-points, 2 steps) and 16 s (25 k-points, 9 steps) on 16 vCPUs (AMD EPYC).", "r²SCAN+rVV10 single point with band energies, 3 runs (20 atoms, 25 k-points): from 8 s (bands at 26 k-points) to 14 s (bands at 19 k-points) on 16 vCPUs (AMD EPYC), summing to 33 s.", "r²SCAN+rVV10+SOC single point with band energies (20 atoms, 16 k-points, bands at 10 k-points): 20 s on 16 vCPUs (AMD EPYC).", "Together these used 25 vCPU-minutes."]}}